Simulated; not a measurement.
{"formula": "Mn4SiO7", "space_group": "P6_3", "property": "effective masses", "method": {"name": "r²SCAN+U without spin–orbit coupling or phonons, as the bare bands' conductivity masses, averaged over each edge's carriers at 300 K", "program": "The DFT code and BoltzTraP2 26.3.1"}, "notes": ["A carrier's mass is the harmonic mean over directions.", "The distance to the next band is the least at one k-point, among the states within 0.1 eV of the edge.", "The moments are held in their order, which a real crystal may have lost at 300 K. Another order, even of nearly the same energy, can halve or double a heavy mass.", "Values are capped at 50 mₑ. A heavier mass is only rough, and the interpolation's noise can make it far too light.", "These masses can depend strongly on the U, and with the same U two codes differed by a quarter in one of our tests. Real carriers in such a crystal may hop as small polarons, which are left out.", "Coordinates of k are in the reciprocal axes of the conventional cell.", "The remaining notes are on the crystal's structure and ground state.", "In our tests on oxides, the gap in r²SCAN with a U missed measured ones by 0.5 eV on average, and was about as often too wide as too narrow.", "r²SCAN+U can choose the wrong magnetic order, or give one to a crystal that really has none."], "caution": "Some of these results are doubtful; see the notes after them.", "values": {"electron_mass_mₑ": 18, "electron_masses_by_direction_mₑ": {"in the ab plane": "over 50", "along c": 6.3}, "electron_density_of_states_mass_mₑ": 21, "effective_density_of_conduction_states_at_300_K_per_cm3": 2.4e+21, "conduction_bottom_at": "near k = (0.33, 0.33, 0.32)", "distance_to_the_next_conduction_band_of_its_spin_eV": 0.0, "hole_mass_mₑ": 6.7, "hole_masses_by_direction_mₑ": {"in the ab plane": 8.0, "along c": 5.0}, "hole_density_of_states_mass_mₑ": 14, "effective_density_of_valence_states_at_300_K_per_cm3": 1.3e+21, "valence_top_at": "near k = (0.19, 0.19, 0.05)", "distance_to_the_next_valence_band_of_its_spin_eV": 0.0}, "structure": {"cell": {"a": 8.024, "c": 4.876}, "sites": [["Mn", "2a", 0, 0, 0], ["Mn", "6c", 0.113, 0.4077, 0.4913], ["Si", "2b", "1/3", "2/3", 0.9261], ["O", "2b", "1/3", "2/3", 0.2594], ["O", "6c", 0.0505, 0.8461, 0.2506], ["O", "6c", 0.1296, 0.6244, 0.7867]], "relaxed_in": "r²SCAN+U (U = 1.7 eV on Mn)", "starting_structure": "a calculated one from the Materials Project"}, "ground_state": {"method": "r²SCAN+U", "program": "dft", "energy_above_hull_meV_per_atom": 44, "magnetic_order": "antiferromagnetic"}, "notes_on_the_results": {"notes": ["The conduction band comes within 0.02 eV of its bottom at a point near k = (0.34, 0.33, 0.32) too.", "Electrons, whose edge lies at a point near k = (0.33, 0.33, 0.32): 160 mₑ in the ab plane and 6.31 along c, with a harmonic mean of 17.5. Their band comes within 0.02 eV of that edge at a point near k = (0.34, 0.33, 0.32). Their density-of-states mass, with all bands and valleys, is 20.7 mₑ. At the edge's own wavevector, the next band of its spin lies 0.15 eV higher. Among the states within 0.1 eV of the edge, that vertical distance falls to zero.", "HSE06 puts the conduction bottom near k = (0.33, 0.33, 0.2), so the electrons' masses may differ from these."], "on_the_method": {"known_error": "We have no test on magnets or on bands as narrow as its electrons' and holes', whose masses depend strongly on the functional and the U, and whose real carriers often hop as small polarons."}}, "run_times": {"this_property": ["r²SCAN+U single point with band energies, 6 runs (24 atoms, 200 k-points, spin-polarised): from 20 s (bands at 2 k-points) to 2.6 min (bands at 320 k-points) on 16 vCPUs (AMD EPYC), summing to 8.9 min.", "BoltzTraP2, band interpolation and Boltzmann transport (24 atoms, 14 bands, 395 irreducible k-points): 8 s on 4 vCPUs (AMD EPYC).", "Together these used 2.4 vCPU-hours."]}}